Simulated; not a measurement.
{"formula": "WPO5", "space_group": "P2_12_12_1", "property": "lattice thermal conductivity", "of": {"temperature_K": 600}, "method": {"name": "the phonons' Boltzmann equation with three-phonon, four-phonon and isotope scattering but none by spins, and wave-like tunnelling between branches, on forces from r²SCAN+U", "program": "The DFT code, phono3py 4.13 and FourPhonon 1.3, with our own scripts for the force constants", "known_error": "Our test against measurement left out runs that failed such a check."}, "notes": ["The forces are those of the ferromagnetic state that was calculated, at 0 K. Heat that the spins carry is left out, and so is their scattering of phonons. That scattering would lower the lattice's part, above all where the spins are disordered. In our test at 300 K, MnF₂, MnO and MnTe, and NiO and Fe₂O₃ with a U, came out at 0.7 to 1.4 times their measured conductivities, but Cr₂O₃ at 3.4 times.", "An element's sites are numbered in the order in which the structure lists them.", "Wavevectors q are in the reciprocal axes of the conventional cell.", "The values leave out spin–orbit coupling.", "The remaining notes are on the crystal's structure and ground state.", "A real form can lie above another if it is made at high pressure or temperature. DFT can also misrank two forms, as r²SCAN puts rutile above anatase, and hcp Co above bcc.", "The gap in r²SCAN+U may be too narrow, but a U on Mo or W can also open a gap in a crystal that is really a metal.", "The magnetic orders were compared without spin–orbit coupling, which is strong on W, and can change which is lowest.", "r²SCAN+U can choose the wrong magnetic order, or give one to a crystal that really has none.", "A U can give moments to a compound with one d electron that really has none, as it does the metal SrVO₃, and VO₂, whose ions really pair.", "With a U, an order of the d orbitals can distort a crystal far more than it really does."], "caution": "Some of these results are doubtful; see the notes after them.", "structure": {"cell": {"a": 5.285, "b": 12.313, "c": 13.058}, "sites": [["W", "4a", 0.2437, 0.1003, 0.3998], ["W", "4a", 0.2467, 0.4016, 0.4044], ["P", "4a", 0.2261, 0.3684, 0.7699], ["P", "4a", 0.2326, 0.1313, 0.7698], ["O", "4a", 0.0263, 0.0784, 0.5182], ["O", "4a", 0.027, 0.4207, 0.5109], ["O", "4a", 0.0289, 0.6194, 0.7763], ["O", "4a", 0.042, 0.8795, 0.7697], ["O", "4a", 0.0561, 0.881, 0.1931], ["O", "4a", 0.0774, 0.6192, 0.1875], ["O", "4a", 0.2281, 0.5583, 0.3618], ["O", "4a", 0.2325, 0.942, 0.3624], ["O", "4a", 0.248, 0.7501, 0.3184], ["O", "4a", 0.2493, 0.2505, 0.4188]], "relaxed_in": "r²SCAN+U (U = 3 eV on W)", "starting_structure": "a measured one from the Crystallography Open Database"}, "values": {"conductivity_W_per_m_K": null}, "ground_state": {"method": "r²SCAN+U", "program": "dft", "energy_above_hull_meV_per_atom": 18, "magnetic_order": "ferromagnetic", "kind_of_order_is_decided_in_this_method": false}, "notes_on_the_results": {"notes": ["Those differ slightly, which adds to the error of any difference between the runs, and can by itself fail a check.", "The conductivity isn't settled, since the fitted force constants miss the cubic forces by 27.5%, where the limit is 25%. That is a failure of the fit, which in a magnet or a metal can come of the electrons changing their state as the atoms move.", "The solution itself came to 1.86 W/(m K), as a mean over directions. That and the figures below may be far off, and count as no values. The force constants were fitted to the forces in 66 randomly displaced supercells, with Born charges found by perturbation theory with PBEsol+U, on the crystal as relaxed in that, with a U of 6.2 eV on W.", "By direction, the solution came to 2.37 W/(m K) along a, 1.87 along b and 1.34 along c.", "The heat capacity is 2.38 MJ/(m³ K). In displacements as large as classical thermal motion's, the cubic forces are 20% of the harmonic ones. The strongest bonds set that figure, which says little of a loosely held atom. Over all the modes, most of which carry little heat, the phonons' widths are on average 4.6% of their frequencies. Four-phonon collisions make 17% of the scattering of those that carry the heat.", "Half of the heat is carried by phonons below 52 cm⁻¹, and nine tenths below 133, in a spectrum that reaches 1230 and whose widest gap runs from 775 to 938. Half is carried by free paths of over 16 nm, in modes that hold 0.57% of the heat capacity. Half is carried by phonons that are faster than 2.6 km/s, and half by those that live longer than 5.2 ps. These medians follow whichever modes still carry the heat, so more scattering can raise them.", "By frequency, in steps of 50 cm⁻¹ from zero, the shares of the heat are 48, 39, 4, 3, 1 and 0%, with 5% above 300. By branch, counted from the lowest at each wavevector, the first 6 carry 25, 26, 10, 9, 9 and 2%, and the other 162 together 19%.", "These are the 8 modes with the largest shares of the heat on this mesh of 81 wavevectors, each with its number of equivalent wavevectors, its frequency, speed and lifetime, and their joint share: branch 2 at q = (0, 1/3, 0), ×2, 29 cm⁻¹, 3.0 km/s, 22 ps, 4.0%; branch 2 at q = (1/9, 0, 0), ×2, 24 cm⁻¹, 3.6 km/s, 21 ps, 3.7%; branch 1 at q = (1/9, 1/3, 1/3), ×8, 38 cm⁻¹, 2.5 km/s, 10 ps, 3.5%; branch 2 at q = (1/9, 0, 1/3), ×4, 32 cm⁻¹, 2.6 km/s, 17 ps, 3.5%; branch 1 at q = (1/9, 1/3, 0), ×4, 35 cm⁻¹, 3.4 km/s, 9.3 ps, 3.3%; branch 1 at q = (1/9, 0, 1/3), ×4, 29 cm⁻¹, 2.6 km/s, 16 ps, 3.2%; branch 1 at q = (0, 1/3, 0), ×2, 23 cm⁻¹, 2.9 km/s, 17 ps, 2.8%; branch 1 at q = (1/9, 0, 0), ×2, 19 cm⁻¹, 2.7 km/s, 29 ps, 2.8%. The modes nearest Γ also stand for the longer waves that the mesh misses, so their shares, and those of the lowest frequencies, depend on the mesh. The four-phonon rates are sampled at random, so the lifetime and share of a mode that is scattered mostly that way can be far off.", "It would be 17% higher without four-phonon scattering, 1% higher with one isotope of each element, and 1% lower by relaxation times, which treat every collision as resisting the flow. Tunnelling between modes gives 30% of it, or 0.56 W/(m K), which is left out of the shares of the heat above. Our own correction for the longest sound waves, which phono3py's mesh samples poorly, gives 13% of the conductivity. In grains of 100 nm, whose walls scatter every phonon, it is 1.60 W/(m K), or 86% as much. That includes 0.56 W/(m K) of tunnelling, which was calculated again with the walls' scattering added to the modes' widths. Of the heat in those grains, tunnelling aside, half is carried below 56 cm⁻¹ and nine tenths below 164, and the lowest three branches carry 54%. With tunnelling, the conductivity within such a grain is 2.04 W/(m K) along a, 1.63 along b and 1.13 along c. Tunnelling isn't calculated again for the mean values without four-phonon scattering and with one isotope of each element, but is held at 0.56 W/(m K).", "By the fitted force constants, the lowest optical mode at Γ is 51 cm⁻¹, with 65% of its kinetic energy on W (35% on W1 and 30% on W2), 25% on O and 10% on P; and the lowest mode of the waves that double the cell, at q = (0, 0, 1/2), is 34 cm⁻¹, moving the atoms mostly along b, with 65% of its kinetic energy on W (34% on W1 and 31% on W2), 25% on O and 10% on P. Under 40 cm⁻¹ the fit can be off by tens of cm⁻¹, and can hide a weak instability. A mode can be low because its atoms are heavy, so these shares needn't show which atom is held most loosely.", "At 600 K its phonons are strongly damped. Heat then also shifts their frequencies, which is left out, and can change the value by a third or more.", "A separate calculation of its harmonic spectrum, by frozen waves, found no imaginary mode at its own wavevectors.", "The remaining notes are on the crystal's structure and ground state.", "The crystal's relaxation began in space group Pnma with 56 atoms in the primitive cell, and didn't keep that symmetry.", "The crystal lies 18 meV per atom above another structure of this formula, one from the Materials Project in space group P2_12_12_1 too but with its atoms arranged differently.", "The magnetic order is undecided, since the lowest states are too close to rank with confidence."]}, "run_times": {"this_property": ["Drawing of randomly displaced supercells: 9 s on 4 vCPUs (AMD EPYC).", "r²SCAN+U single point, 71 runs (spin-polarised): from 56 s (168 atoms, 4 k-points) to 25 min (280 atoms, 2×2×2 k-mesh) on 16 vCPUs, summing to 5.4 h.", "r²SCAN+U single point, with its SCF unconverged (168 atoms, 3 k-points, spin-polarised): 44 min on 16 vCPUs (Intel Xeon).", "r²SCAN+U single point (168 atoms, 3 k-points, spin-polarised): 51 min on 32 vCPUs (Intel Xeon).", "r²SCAN+U single point, 2 runs (3 k-points, spin-polarised): 24 min (168 atoms) and 74 min (224 atoms) on 16 vCPUs (Intel Xeon).", "PBEsol+U single point, 2 runs (56 atoms, 12 k-points, spin-polarised): 1.7 min each on 4 vCPUs (Intel Xeon).", "PBEsol+U single point (56 atoms, 40 k-points, spin-polarised): 34 s on 16 vCPUs (AMD EPYC).", "PBEsol+U search for the lowest filling of the orbitals (56 atoms, 4 k-points, spin-polarised, light settings): 6.6 min on 16 vCPUs (Intel Xeon).", "PBEsol+U relaxation (56 atoms, 12 k-points, spin-polarised, 16 steps): 80 s on 16 vCPUs (AMD EPYC).", "PBEsol+U single point with band energies, 3 runs (56 atoms, 40 k-points, spin-polarised): from 30 s (bands at 8 k-points) to 2.9 min (bands at 26 k-points) on 16 vCPUs, summing to 4.8 min.", "PBEsol+U DFPT permittivity and Born charges with their ground state (56 atoms, 20 k-points, further k-points of its own for the field's response, spin-polarised): 6.1 min on 16 vCPUs (Intel Xeon).", "phono3py and FourPhonon, phonon Boltzmann transport with three-phonon scattering and randomly sampled four-phonon processes, after a fit of force constants to given forces (56 atoms, 81 three-phonon q-points): 22 min on 32 vCPUs (AMD EPYC).", "Together these used 169 vCPU-hours."]}}